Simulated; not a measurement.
{"formula": "KSr2InBr6", "space_group": "R3", "property": "spin–orbit splittings at the band edges", "method": {"name": "r²SCAN with spin–orbit coupling", "program": "dft", "known_error": "In our tests on 11 semiconductors with no atom heavier than tellurium, r²SCAN's split-off energies were typically 5% under the measured ones (in Carrier and Wei, arXiv:cond-mat/0403409), while its gaps are usually too narrow, and its spin splittings have had only one test against measurement (Sakano et al., arXiv:1205.3005)."}, "notes": ["The bands, and so the gap, were made self-consistent with spin–orbit coupling, with no atom moved.", "Coordinates of k are in the reciprocal axes of the conventional cell.", "The remaining notes are on the crystal's structure and ground state.", "The gap of a halide in r²SCAN+rVV10 is typically 25 to 35% too narrow, by our tests."], "values": {"r²SCAN_gap_without_the_coupling_eV": 3.8, "r²SCAN_gap_with_the_coupling_eV": 3.77, "valence_top_at": "near k = (0.04, 0.04, 1.5)", "conduction_bottom_at": "zone-boundary point k = (0, 0, 1.5)", "valence_spin_splitting_meV": 6, "valence_spin_splitting_coefficient_α_eV_Å": "under 0.05", "conduction_spin_splitting_meV": 0, "conduction_spin_splitting_coefficient_α_eV_Å": 0.07}, "structure": {"cell": {"a": 8.076, "c": 20.028}, "sites": [["K", "3a", 0, 0, 0], ["Sr", "3a", 0, 0, 0.2152], ["Sr", "3a", 0, 0, 0.7138], ["In", "3a", 0, 0, 0.4992], ["Br", "9b", 0.0614, 0.3593, 0.2833], ["Br", "9b", 0.0676, 0.7143, 0.7863]], "relaxed_in": "r²SCAN+rVV10", "starting_structure": "a calculated one from the Alexandria database"}, "ground_state": {"method": "r²SCAN+rVV10", "program": "dft", "energy_above_hull_meV_per_atom": 69, "magnetic_order": "none"}, "notes_on_the_results": {"notes": ["Without the coupling, neither edge is a threefold level that lies clear of the other bands, so no split-off energy is given.", "Spins at the valence edge: the band's two branches lie 6.2 meV apart. The edge lies 0.065 Å⁻¹ from the zone-boundary point k = (0, 0, 1.5), where time reversal makes them meet, and 1.8 meV higher than the band there. Near that point they have no splitting that is linear in k, or one with a coefficient under 0.05 eV Å. The fit gives about 0.049, which is too small to be resolved here.", "Spins at the conduction edge: the band's two branches lie within 1 meV of each other. Near the zone-boundary point k = (0, 0, 1.5) they part by 2αk, with a linear coefficient α of 0.07 eV Å across [0 0 1] and under 0.05 along it. The spins mix Rashba's pattern with a radial one. Their component along any one axis makes up at most 47% of their squared length, with each direction of k weighted by its splitting squared. Rashba's pattern makes up 40% of the spins' squared length, with the same weights."]}, "run_times": {"this_property": ["r²SCAN single point, 2 runs (10 atoms): 7 s (3×3×3 k-mesh) and 18 s (5×5×5 k-mesh) on 4 vCPUs (Intel Xeon).", "r²SCAN single point with band energies, 2 runs (10 atoms, 3×3×3 k-mesh): 19 s (bands at 26 k-points) and 31 s (bands at 43 k-points) on 4 vCPUs (Intel Xeon).", "r²SCAN+SOC single point with band energies (10 atoms, 3×3×3 k-mesh, with a search for the band edges over many further k-points): 18 s on 16 vCPUs (AMD EPYC).", "Together these used 9.8 vCPU-minutes."]}}